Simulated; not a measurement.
{"series": "The residual resistivity of ZrSi2 (C49) with defects, about 12 for each 100 of all the crystal's sites", "what_changes": "the defect", "about": "These values are gathered from the members' own records, and the series may have further members that aren't given here. A pair of members is compared in the methods that have both. The methods disagree on it if two put it in opposite orders, each by more than any stated margin, and it's otherwise too close to tell if one is within that margin. Signs are counted likewise. A percentage is null where the mean size is within the margin. Agreement between methods doesn't show that they're right.", "quantities": [{"quantity": "the residual resistivity, in µΩ·cm", "methods_and_checks": [{"for": ["O between the sites"], "about": "The Kubo–Greenwood formula on plane-wave DFT in VASP, with our own extrapolation from an added scattering rate η to none, in three random supercells of about 200 sites, with their atoms at rest after relaxations by a learned potential and then PBEsol. That potential alone chose the place between the sites. The cells' scatter leaves a value unsure by several per cent or more, in all the methods alike, so close members' order is unsure. We didn't calculate whether a crystal would hold so much disorder. We compared about 680 of our results with about 3 defects for each 100 sites, in PBEsol, with the dilute limit by another method and program, which they needn't match exactly. In hosts with ample carriers, about 530 defects with no spin gave a median of 0.99 times that limit, with four fifths between 0.78 and 1.22 times, and all between 0.3 and 2.5. Another 70 weak scatterers, whose limit is under 5 µΩ·cm, gave 0.8 to 2.3 times, and 34 that were run with spin 0.2 to 1.9. In semimetals and other hosts with few carriers, 46 gave 0.1 to 3.3 times. That leaves out the cases that we call unresolved and ten whose guests lay in another place, and no larger amount was compared. The functionals share these errors, so their spread is no bound on them. This method narrowly passed its lab check on crystals. r²SCAN (or PBEsol, for three with moments) was off by a factor of 1.32 on average, where our limit for passing is 1.35, against the measured residual resistivities of 21 crystals with 2 to 26% of vacancies or solutes. It gave 0.6 to 1.3 times the measured value, but 3.5 times for one nitride whose perfect crystal is unstable. It put in the right order all ten pairs that differ only in amount, and whose measured values differ by over 20%. None had interstitials or exchanged atoms, and none was of NiAl, TiN, Ru, Mo, Rh or Ir."}, {"for": ["Si on sites of Zr", "Zr on sites of Si", "vacancies on sites of Si", "vacancies on sites of Zr"], "about": "The Kubo–Greenwood formula on plane-wave DFT in VASP, with our own extrapolation from an added scattering rate η to none, in three random supercells of about 200 sites, with their atoms at rest after relaxations by a learned potential and then PBEsol. The cells' scatter leaves a value unsure by several per cent or more, in all the methods alike, so close members' order is unsure. We didn't calculate whether a crystal would hold so much disorder. We compared about 680 of our results with about 3 defects for each 100 sites, in PBEsol, with the dilute limit by another method and program, which they needn't match exactly. In hosts with ample carriers, about 530 defects with no spin gave a median of 0.99 times that limit, with four fifths between 0.78 and 1.22 times, and all between 0.3 and 2.5. Another 70 weak scatterers, whose limit is under 5 µΩ·cm, gave 0.8 to 2.3 times, and 34 that were run with spin 0.2 to 1.9. In semimetals and other hosts with few carriers, 46 gave 0.1 to 3.3 times. That leaves out the cases that we call unresolved and ten whose guests lay in another place, and no larger amount was compared. The functionals share these errors, so their spread is no bound on them. This method narrowly passed its lab check on crystals. r²SCAN (or PBEsol, for three with moments) was off by a factor of 1.32 on average, where our limit for passing is 1.35, against the measured residual resistivities of 21 crystals with 2 to 26% of vacancies or solutes. It gave 0.6 to 1.3 times the measured value, but 3.5 times for one nitride whose perfect crystal is unstable. It put in the right order all ten pairs that differ only in amount, and whose measured values differ by over 20%. None had interstitials or exchanged atoms, and none was of NiAl, TiN, Ru, Mo, Rh or Ir."}], "members": [{"member": "O between the sites", "r²SCAN": 162.0, "PBEsol": 162.0, "LDA": 162.0}, {"member": "Si on sites of Zr", "note": "In the relaxation up to 20% of a cell's atoms on sites moved by over 0.6 Å, so the lattice has partly rebuilt itself, and the name says only how it began. A relaxation stopped early, with forces of up to 0.24 eV/Å and pressures of up to 0.3 GPa.", "r²SCAN": 156.0, "PBEsol": 149.0, "LDA": 150.0}, {"member": "Zr on sites of Si", "note": "In the relaxation up to 22% of a cell's atoms on sites moved by over 0.6 Å, so the lattice has partly rebuilt itself, and the name says only how it began. A cell changed its shape by 6%, which a film's surroundings might not allow.", "r²SCAN": 204.0, "PBEsol": 197.0, "LDA": 197.0}, {"member": "vacancies on sites of Si", "r²SCAN": 217.0, "PBEsol": 208.0, "LDA": 208.0}, {"member": "vacancies on sites of Zr", "note": "In the relaxation up to 15 of a cell's atoms on sites moved by over 0.6 Å, so many of its defects may have changed their form, and the name says only how they began. A cell changed its shape by 3%, which a film's surroundings might not allow.", "r²SCAN": 158.0, "PBEsol": 155.0, "LDA": 155.0}], "agreement": {"margin": 2.0, "all methods": {"on_each_member's_sign": {"agree": 5, "disagree": 0}, "on_each_pair's_order": {"agree": 9, "disagree": 0, "too_close_to_tell": 1}}, "PBEsol against r²SCAN": {"on_each_member's_sign": {"agree": 5, "disagree": 0}, "on_each_pair's_order": {"agree": 9, "disagree": 0, "too_close_to_tell": 1}, "mean_difference": -5.2, "mean_absolute_difference_as_percent_of_the_mean_size": 2.9, "mean_absolute_difference_in_changes_between_members_as_percent_of_their_mean_size": 13.1}, "LDA against r²SCAN": {"on_each_member's_sign": {"agree": 5, "disagree": 0}, "on_each_pair's_order": {"agree": 9, "disagree": 0, "too_close_to_tell": 1}, "mean_difference": -5.0, "mean_absolute_difference_as_percent_of_the_mean_size": 2.8, "mean_absolute_difference_in_changes_between_members_as_percent_of_their_mean_size": 13.1}}}]}